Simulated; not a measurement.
{"formula": "Ca2Au5Ga3", "space_group": "Cmc2_1", "property": "relaxed structure and formation energy", "method": {"name": "r²SCAN", "program": "our DFT code", "known_error": "On alloys and other crystals with few anions or none in our tests, it missed measured formation enthalpies by 0.05 eV per atom and volumes by 1.5% on average. Its competing phases and elements may have used any of our builds. Put on one zero, their energies agreed within 0.13 meV per atom in nine of ten, but about one magnetic run in fifty ended in another state."}, "notes": ["The values with spin–orbit coupling rest on a further run, with no atom moved. All the others leave it out. In our tests on six compounds, our DFT code and VASP differed by 0.01 eV per atom on average in the coupling's effect on the formation energy.", "The hull is built from a list of measured and predicted phases of these elements, in the same method. Most of those were relaxed by a learned potential and then loosely by DFT, which in a few left the potential's cell as it was.", "In our tests the cohesive energies of 22 transition metals missed by 0.4 eV per atom on average, and a compound carries its elements' errors in proportion.", "The states at the Fermi level are averaged over about 0.1 eV.", "A label such as Ca1 counts that element's sites, in the structure's order.", "The formation energy is relative to fcc Ca, fcc Au and α-Ga.", "Our list of phases has no other structure of this formula, so none was compared."], "structure": {"cell": {"a": 4.529, "b": 24.383, "c": 7.151}, "sites": [["Ca", "4a", 0, 0.0207, 0], ["Ca", "4a", 0, 0.3228, 0.0514], ["Au", "4a", 0, 0.1023, 0.6975], ["Au", "4a", 0, 0.2084, 0.8612], ["Au", "4a", 0, 0.2101, 0.2779], ["Au", "4a", 0, 0.3803, 0.4697], ["Au", "4a", 0, 0.4468, 0.8029], ["Ga", "4a", 0, 0.1063, 0.3248], ["Ga", "4a", 0, 0.2767, 0.5711], ["Ga", "4a", 0, 0.4506, 0.1837]], "relaxed_in": "r²SCAN", "before_relaxation": {"source": "a calculated one from the Alexandria database", "space_group": "Cmc2_1", "cell": {"a": 4.573, "b": 24.678, "c": 7.21}, "sites": [["Ca", "4a", 0, 0.0205, 0], ["Ca", "4a", 0, 0.3218, 0.0689], ["Au", "4a", 0, 0.1021, 0.6952], ["Au", "4a", 0, 0.2052, 0.8821], ["Au", "4a", 0, 0.2126, 0.3065], ["Au", "4a", 0, 0.38, 0.4757], ["Au", "4a", 0, 0.4477, 0.8037], ["Ga", "4a", 0, 0.1077, 0.3181], ["Ga", "4a", 0, 0.2787, 0.6004], ["Ga", "4a", 0, 0.4504, 0.1869]]}}, "values": {"formation_energy_eV_per_atom": -0.565, "energy_above_hull_meV_per_atom": 45, "cohesive_energy_eV_per_atom": 3.54, "band_gap_eV": 0.0, "states_at_fermi_level_per_eV_per_atom": 0.35, "unenhanced_sommerfeld_coefficient_mJ_per_K2_per_mol_of_atoms": 0.83, "density_g_per_cm3": 10.72, "volume_Å3_per_atom": 19.74, "magnetic_order": "none", "formation_energy_with_spin_orbit_eV_per_atom": -0.575, "band_gap_with_spin_orbit_eV": 0.0, "states_at_fermi_level_with_spin_orbit_per_eV_per_atom": 0.37, "dimensions_of_bonding": 3, "is_polar": true, "nearest_neighbours_Å": {"Au–Ga": 2.55, "Ca–Au": 2.94}, "neighbours": {"Ca1": "8 Au at 2.94 to 3.32 Å and 6 Ga at 3.12 to 3.34 Å", "Ca2": "10 Au at 3.09 to 3.51 Å and 6 Ga at 3.26 to 3.61 Å", "Au1": "3 Ga (2 at 2.61 and 1 at 2.67 Å), 3 Au (1 at 2.84 and 2 at 3.02 Å) and 4 Ca (1 at 2.94, 2 at 3.09 and 1 at 3.32 Å)", "Au2": "3 Ga (1 at 2.66 and 2 at 2.74 Å), 6 Au at 2.84 to 3.23 Å and 3 Ca (1 at 3.10 and 2 at 3.26 Å)", "Au3": "4 Ga (1 at 2.55, 1 at 2.65 and 2 at 2.72 Å), 3 Au (1 at 2.98 and 2 at 3.07 Å) and 3 Ca (2 at 3.10 and 1 at 3.19 Å)", "Au4": "2 Ga at 2.63 and 2.67 Å, 5 Au (1 at 2.88, 2 at 3.02 and 2 at 3.23 Å) and 3 Ca (1 at 3.30 and 2 at 3.32 Å)", "Au5": "4 Ga (2 at 2.61, 1 at 2.64 and 1 at 2.72 Å), 1 Au at 2.88 Å and 5 Ca (2 at 3.22, 2 at 3.23 and 1 at 3.51 Å)", "Ga1": "4 Au (1 at 2.55, 2 at 2.61 and 1 at 2.67 Å) and 4 Ca (1 at 3.12, 2 at 3.28 and 1 at 3.34 Å)", "Ga2": "7 Au at 2.63 to 2.74 Å and 3 Ca (2 at 3.32 and 1 at 3.61 Å)", "Ga3": "5 Au at 2.61 to 2.72 Å and 5 Ca (2 at 3.13, 1 at 3.26 and 2 at 3.28 Å)"}, "shortest_distances_of_other_pairs_Å": {"Ga–Ga": 3.69, "Ca–Ca": 3.71}, "lowest_mixture_of_other_formulas": [{"formula": "CaAu2Ga2", "space_group": "P4/nmm", "share_of_atoms": 0.5, "formation_energy_eV_per_atom": -0.605, "structure_is_by_analogy": true}, {"formula": "CaAu3Ga", "space_group": "Pa-3", "share_of_atoms": 0.5, "formation_energy_eV_per_atom": -0.614, "structure_is_from": "the Materials Project"}], "energy_above_that_mixture_meV_per_atom": 45}, "notes_on_the_results": {"notes": ["DFT reaches this structure both by itself and after a learned potential has taken the relaxation's first steps. No distortion of lower symmetry was looked for, except any that an order of spins or orbitals brings, so the crystal may be unstable against one.", "No lower state came from starting with parallel spins."]}, "run_times": {"relaxation_and_ground_state": ["The learned potential PET-MAD, first guess at the structure, which DFT may not use (20 atoms): 10 s on 4 vCPUs (AMD EPYC).", "Our DFT code, r²SCAN single point, 2 runs (20 atoms, spin-polarised): 59 s (20 k-points) and 80 s (36 k-points) on 4 vCPUs (Intel Xeon).", "Our DFT code, r²SCAN single point, 4 runs (20 atoms): from 24 s (135 k-points, light settings) to 51 s (135 k-points, spin-polarised, light settings) on 16 vCPUs (Intel Xeon), summing to 2.6 min.", "Our DFT code, r²SCAN relaxation, 2 runs (20 atoms): 19 s (40 k-points, 4 steps) and 61 s (120 k-points, 5 steps) on 16 vCPUs (Intel Xeon).", "Our DFT code, r²SCAN single point with band energies (20 atoms, 120 k-points, bands at 123 k-points): 56 s on 16 vCPUs (Intel Xeon).", "Our DFT code, r²SCAN single point with density of states (20 atoms, 80 k-points, 640-point k-mesh for the density of states): 69 s on 16 vCPUs (Intel Xeon).", "Our DFT code, r²SCAN+SOC single point with density of states (20 atoms, 80 k-points, 640-point k-mesh for the density of states): 2.7 min on 16 vCPUs (Intel Xeon).", "Together these used 2.5 vCPU-hours."]}}